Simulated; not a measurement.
{"formula": "Li2Sr2PuN4", "space_group": "C2/m", "property": "magnetic ground state among collinear orders", "method": {"name": "r²SCAN", "program": "dft", "known_error": "On compounds of Ce, Yb and the actinides in our tests, it told rightly whether a magnet has a net moment or is an antiferromagnet in 29 of 41, and gave moments to 30 of 43 that have no magnetic order."}, "notes": ["The moments are spins alone, and a site's is that within a sphere whose radius is about 0.4 of its atom's shortest bond.", "A label such as N1 counts that element's sites, in the structure's order.", "The values with spin–orbit coupling rest on a further run, with no atom moved and the spins started along c. All the others leave it out. A small change in an actinide's spin doesn't show that the coupling matters little.", "A partly filled 5f shell has several states in r²SCAN, and a calculation can end in one that is up to 0.1 eV per atom above the lowest, with another gap and another ranking of the magnetic orders.", "The moments on plutonium are the spins alone, without the orbital moment, which opposes the spin and is usually as large or larger. The real moments on plutonium, and their order, may be quite different, or they may vanish.", "r²SCAN puts the filled 5f levels of plutonium too high and the empty ones too low, so the real gap may be much wider than r²SCAN's."], "caution": "Some of these results are doubtful; see the notes after them.", "structure": {"cell": {"a": 12.129, "b": 3.457, "c": 6.181, "beta": 112.63}, "sites": [["Li", "4i", 0.32, 0, 0.0125], ["Sr", "4i", 0.1401, 0, 0.5727], ["Pu", "2a", 0, 0, 0], ["N", "4i", 0.1878, 0, 0.1671], ["N", "4i", 0.4854, 0, 0.2291]], "relaxed_in": "r²SCAN", "starting_structure": "a calculated one from the Alexandria database"}, "values": {"magnetic_order": "antiferromagnetic", "kind_of_order_is_decided_in_this_method": true, "net_moment_μB_per_formula_unit": 0.0, "site_moments_μB": {"Pu": [2.38, -2.38], "N1": [0.17, -0.17], "N2": [0.16, -0.16]}, "with_spin_orbit": {"sizes_of_spin_moments_μB": {"Pu": 2.14, "N": 0.14}}, "without_it_on_the_same_k_points": {"sizes_of_spin_moments_μB": {"Pu": 2.38, "N": 0.17}}, "list_of_orders": [{"order": "the ground state's order (spins opposed in none of the Pu–Pu pairs at 3.46 Å, all at 6.18 Å and all at 6.31 Å)", "energy_meV_per_magnetic_atom": -1.1}, {"order": "spins opposed in none of the Pu–Pu pairs at 3.46 Å, half at 6.18 Å and all at 6.31 Å", "energy_meV_per_magnetic_atom": -1.1}, {"order": "spins opposed in none of the Pu–Pu pairs at 3.46 Å, none at 6.18 Å and all at 6.31 Å", "energy_meV_per_magnetic_atom": -1.0}, {"order": "spins opposed in none of the Pu–Pu pairs at 3.46 Å, half at 6.18 Å and half at 6.31 Å", "energy_meV_per_magnetic_atom": -0.5}, {"order": "parallel spins", "energy_meV_per_magnetic_atom": 0}, {"order": "spins opposed in all of the Pu–Pu pairs at 3.46 Å, none at 6.18 Å and half at 6.31 Å", "energy_meV_per_magnetic_atom": 101}]}, "ground_state": {"method": "r²SCAN", "program": "dft", "energy_above_hull_meV_per_atom": 52}, "notes_on_the_results": {"notes": ["By their coarse meshes of k-points, the list's energies can be several meV off.", "Spins are parallel out to 3.46 Å, and opposed in all of the Pu–Pu pairs at 6.18 Å and in all at 6.31 Å.", "This is the lowest state found from 12 collinear starts. The list's distances and energies, per Pu, are from rougher runs with fewer k-points, on the structure relaxed from parallel spins. With the full k-points, and relaxed only where that promised a gain, this state lies 1.2 meV per Pu below parallel spins. Relaxing this order promised next to no gain, so its structure is the one to which the parallel start relaxed. The list leaves out further states, from −0.3 up."]}}